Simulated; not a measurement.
{"formula": "La3AuSiS7", "space_group": "P6_3", "property": "surface energy and band edges", "of": {"face": "(1 1 -2 0)", "termination": "half a plane of Au2Si2S2, with S at 0.34 Å beneath it as cut"}, "method": {"name": "r²SCAN on a slab, with HSE06 for the band edges that are marked so", "program": "dft", "known_error": "In our tests on ten faces, ionisation energies were on average 0.4 eV off in HSE06 and 0.8 in r²SCAN, and up to 1.1 and 1.7 too low (MgO), and seven faces' affinities 0.3 and 0.4 eV off on average, and up to 0.9 and 1.2; the surface energy is untested."}, "notes": ["The band edges are the crystal's own, and leave out the face's states in the gap.", "The cut leaves half of one plane on each side, and a face that ends in a whole plane can have very different values.", "The slab is bare and stoichiometric. A learned potential (PET-OMat) chose its cut and starting positions, from which r²SCAN relaxed it, with its middle held. A reconstruction may have been missed.", "The remaining notes are on the crystal's structure and ground state.", "The gap in r²SCAN is typically 20 to 30% too narrow, by our tests.", "With spin–orbit coupling a gap in r²SCAN is usually too narrow, so it needn't be nearer the real one than the gap without."], "caution": "Some of these results are doubtful; see the notes after them.", "values": {"surface_energy_J_per_m2": 0.83, "ionisation_energy_eV": 5.87, "electron_affinity_eV": 3.88, "ionisation_energy_hse06_eV": 6.29, "electron_affinity_hse06_eV": 3.7, "gap_at_face_eV": 1.88, "filled_surface_states_above_valence_top_eV": 0.11, "tensile_surface_stress_averaged_over_directions_N_per_m": 0.7, "outer_atoms_move_out_from_slab_middle_A": {"Au": -0.31, "Si": -0.92, "S": -0.19}}, "structure": {"cell": {"a": 10.446, "c": 5.874}, "sites": [["La", "6c", 0.1219, 0.3585, 0], ["Au", "2a", 0, 0, 0.0223], ["Si", "2b", "1/3", "2/3", 0.4115], ["S", "2b", "1/3", "2/3", 0.7702], ["S", "6c", 0.0879, 0.2636, 0.512], ["S", "6c", 0.1183, 0.5915, 0.2712]], "relaxed_in": "r²SCAN", "starting_structure": "a guess, made by putting other elements into another crystal's structure, and relaxing or resizing it with learned potentials", "slab": {"atoms": 72, "thickness_A": 15.7, "surface_cell": {"a": 5.87, "b": 18.09, "gamma": 90.0}}}, "ground_state": {"method": "r²SCAN", "program": "dft", "energy_above_hull_meV_per_atom": 0, "magnetic_order": "none"}, "notes_on_the_results": {"notes": ["Relaxing moves Si atoms by up to 1.1 Å, so the values are of a face that has rearranged, and may no longer end as it was cut.", "The cut breaks 11.3 La–S (2.92 to 3.15 Å), 1.9 Au–S (2.43 Å) and 1.9 Si–S (2.14 Å) bonds per nm², besides 3.8 La–Au (3.30 Å) and 1.9 Au–Au (2.94 Å) contacts, for the two new faces together.", "The values leave out spin–orbit coupling, which takes the crystal's gap from 1.99 to 1.87 eV, and can move both band edges.", "Another cut of this face gives 0.83 J/m²."]}, "run_times": {"this_property": ["The learned potential PET-OMat, first guess at the structure, which DFT may not use (24 atoms): 10 s on 4 vCPUs (AMD EPYC).", "The learned potential PET-OMat, screening and relaxations of candidate slabs, 5 runs (at most 128 atoms): from 54 s (1 face) to 5.5 min (13 faces) on 16 vCPUs, summing to 11 min.", "r²SCAN relaxation in a fixed cell, 8 runs (cell with vacuum): from 35 s (48 atoms, 6 k-points, 5 steps) to 1.8 min (72 atoms, 3 k-points, 10 steps) on 16 vCPUs (Intel Xeon), summing to 8.6 min.", "r²SCAN single point, 26 runs: from 17 s (48 atoms, 3 k-points, cell with vacuum) to 17 min (120 atoms, 25 k-points, cell with vacuum) on 16 vCPUs (Intel Xeon), summing to 76 min.", "r²SCAN single point, 5 runs (24 atoms): from 21 s (20 k-points) to 67 s (28 k-points) on 4 vCPUs (Intel Xeon), summing to 4.3 min.", "r²SCAN single point with band energies, 4 runs (72 atoms, 8 k-points, cell with vacuum): from 2.5 min to 3.3 min (both of those: bands at 18 k-points) on 16 vCPUs (Intel Xeon), summing to 11 min.", "r²SCAN single point with band energies, 2 runs (24 atoms, bands at 1 k-point): 28 s (16 k-points) and 45 s (36 k-points) on 4 vCPUs (Intel Xeon).", "HSE06 single point (24 atoms, 36 k-points): 45 s on 32 vCPUs (Intel Xeon).", "HSE06 single point, 4 runs (48 atoms, cell with vacuum): from 3.1 min (6 k-points) to 3.7 min (3 k-points) on 16 vCPUs (Intel Xeon), summing to 14 min.", "Together these used 33 vCPU-hours.", "These runs were for 10 cuts of its faces together."]}}